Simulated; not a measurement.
{"formula": "CeAgI6", "space_group": "P-1", "property": "Bader charges", "method": {"name": "r²SCAN+rVV10, with Bader's analysis of the density", "program": "our DFT code", "known_error": "In our tests on over 100 crystals, our DFT code's and VASP's mean charges of an element differed by 0.01 e in the median, and by about 0.3 e at most, in perchlorates, where our DFT code's match a calculation with all the electrons."}, "notes": ["Sites are numbered by element in the order of the structure's list, and are given only where an element's atoms differ by 0.05 e or more.", "A Bader charge is not an oxidation state: in a salt it's usually smaller, and in an alloy it also counts how the atoms share the space.", "Our own script averages the atoms' charges, and gives any maximum of the density on a bond between two like atoms of a non-metal or metalloid to those atoms.", "Electrons between the atoms, as in an electride, count as an atom's unless the density has a maximum there.", "The values leave out spin–orbit coupling.", "The remaining notes are on the crystal's structure and ground state.", "r²SCAN leaves the 4f electron of trivalent Ce at the Fermi level, which can make an insulator a metal. A partly filled 4f shell has several states in r²SCAN, and a calculation can end in one that is up to 0.1 eV per atom above the lowest.", "Without a U, r²SCAN+rVV10 can turn an insulating oxide or halide with moments into a metal.", "r²SCAN+rVV10 can give a metal moments that are too large, or that the real one lacks, and can choose the wrong order."], "caution": "The crystal's structure or ground state is in some doubt; see the notes after the results.", "structure": {"cell": {"a": 7.181, "b": 7.184, "c": 7.213, "alpha": 62.05, "beta": 87.21, "gamma": 80.16}, "sites": [["Ag", "1a", 0, 0, 0], ["Ce", "1d", 0.5, 0, 0], ["I", "2i", 0.2076, 0.0253, 0.3082], ["I", "2i", 0.2462, 0.3385, 0.65], ["I", "2i", 0.2843, 0.6749, 0.9845]], "relaxed_in": "r²SCAN+rVV10", "starting_structure": "a calculated one from the Alexandria database"}, "values": {"mean_charges_e": {"Ag": 0.39, "Ce": 1.83, "I": -0.37}, "charges_of_unlike_sites_e": {"I1": -0.35, "I2": -0.44, "I3": -0.32}, "mean_basin_volumes_Å3": {"Ag": 19.7, "Ce": 20.0, "I": 47.3}}, "ground_state": {"method": "r²SCAN+rVV10", "program": "our DFT code", "energy_above_hull_meV_per_atom": 79, "magnetic_order": "antiferromagnetic"}, "notes_on_the_results": {"notes": ["The remaining notes are on the crystal's structure and ground state.", "The crystal's relaxation began in space group C2/m with 8 atoms in the primitive cell, and didn't keep that symmetry.", "Against the structure on which the magnetic orders were first compared, the lowest one's relaxation strains the crystal by up to 7.2% and shifts atoms by up to 0.33 Å.", "Spin–orbit coupling takes the ground state's density of states at the Fermi level from 0.24 to 0.34 per eV per atom."]}, "run_times": {"this_property": ["Our DFT code, r²SCAN+rVV10 single point with Bader charges (16 atoms, 150 k-points, spin-polarised): 11 min on 16 vCPUs (Intel Xeon)."]}}